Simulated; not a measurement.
{"formula": "SrNb5O8", "space_group": "P4/m", "property": "electric field gradients and quadrupole couplings", "method": {"name": "r²SCAN", "program": "dft", "known_error": "In our tests on 74 crystals, 83 quadrupole couplings of various elements lay typically 10% from the measured ones, and within 25% four times in five, though small ones can be far off."}, "notes": ["The gradients are for atoms at rest. Vzz is the tensor's principal value of largest size. A coupling is the size of eQVzz/h, for the isotope's tabulated quadrupole moment Q (Stone, IAEA, INDC(NDS)-0833, 2021). A site's number counts its element's sites in the structure's order."], "caution": "Some of these results are doubtful; see the notes after them.", "values": {"sites": {"Sr": {"Vzz_1e21_V_per_m2": 1.89, "asymmetry": 0.0, "isotope": "87Sr", "quadrupole_coupling_size_MHz": 13.9, "highest_NQR_line_MHz": 2.32}, "Nb1": {"Vzz_1e21_V_per_m2": -17.2, "asymmetry": 0.0, "Vzz_axis": "along c", "isotope": "93Nb", "quadrupole_coupling_size_MHz": 133, "highest_NQR_line_MHz": 22.2}, "Nb2": {"Vzz_1e21_V_per_m2": -6.91, "asymmetry": 0.28, "Vzz_axis": "at right angles to c (towards a neighbouring O)", "isotope": "93Nb", "quadrupole_coupling_size_MHz": 53.5, "highest_NQR_line_MHz": 8.86}, "O1": {"Vzz_1e21_V_per_m2": -1.5, "asymmetry": 0.11, "isotope": "17O", "quadrupole_coupling_size_MHz": 0.927, "highest_NQR_line_MHz": 0.277}, "O2": {"Vzz_1e21_V_per_m2": -2.26, "asymmetry": 0.83, "isotope": "17O", "quadrupole_coupling_size_MHz": 1.4, "highest_NQR_line_MHz": 0.381}}}, "structure": {"cell": {"a": 6.564, "c": 4.105}, "sites": [["Sr", "1a", 0, 0, 0], ["Nb", "1c", 0.5, 0.5, 0], ["Nb", "4k", 0.2099, 0.3993, 0.5], ["O", "4j", 0.2015, 0.3828, 0], ["O", "4k", 0.0978, 0.7041, 0.5]], "relaxed_in": "r²SCAN", "starting_structure": "a guess, made by putting other elements into another crystal's structure, and relaxing or resizing it with learned potentials"}, "ground_state": {"method": "r²SCAN", "program": "dft", "energy_above_hull_meV_per_atom": 3, "magnetic_order": "none"}, "notes_on_the_results": {"notes": ["By Löwdin's projections, Nb1's d orbitals hold 3.91 electrons, and dxy + dx²−y² − (dxz + dyz)/2 − dz² is −0.88, with z along the axis of Vzz; Nb2's d orbitals hold 3.59 electrons, and dxy + dx²−y² − (dxz + dyz)/2 − dz² is −0.56, with z along the axis of Vzz. These counts move charge from anions to cations, so they compare only between sites with like neighbours, and to about 0.03 electron. A positive imbalance makes Vzz more positive, but uneven p orbitals, which aren't counted, often outweigh it.", "At Sr, O1 and O2, a coarser mesh of k-points may change the gradient by up to a quarter, or by 0.04 × 10²¹ V/m² where it is small.", "Where the asymmetry is near 1, Vzz's sign and axis say little."]}, "run_times": {"this_property": ["r²SCAN single point with electric field gradients, 2 runs (14 atoms): 7 s (504 k-points) and 12 s (1,078 k-points) on 16 vCPUs (AMD EPYC).", "r²SCAN single point (14 atoms, 504 k-points): 10 s on 16 vCPUs (AMD EPYC).", "Together these used 7.7 vCPU-minutes."]}}